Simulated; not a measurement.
{"formula": "Sr2YPtO6", "space_group": "P2_1/c", "property": "plasma frequency and Fermi velocity", "method": {"name": "r²SCAN", "program": "The DFT code and BoltzTraP2 26.3.1", "known_error": "In our tests on 28 metals, its plasma frequencies missed the measured ones by 13% in the median and were mostly too high, most of all in the magnets Fe and FeSn, at 1.7 and 2.6 times the measured."}, "notes": ["BoltzTraP2 interpolated the bands from 534 irreducible k-points. The sums over the Fermi surface are at 300 K, without spin–orbit coupling. The plasma frequency is Drude's, unscreened. All electrons are taken to have one mean free path λ, which isn't calculated. Correlations that make electrons heavier are left out.", "These are the figures of the magnetic order that is given, and can change much with that order.", "The remaining notes are on the crystal's structure and ground state.", "Without a U, r²SCAN can turn an insulating oxide or halide with moments into a metal.", "r²SCAN can give a metal moments that are too large, or that the real one lacks, and can choose the wrong order."], "caution": "The crystal's structure or ground state is in some doubt; see the notes after the results.", "values": {"plasma_frequency_eV": 1.35, "rms_fermi_velocity_1e5_m_per_s": 1.47, "resistivity_times_mean_free_path_1e-16_ohm_m2": 42.4, "lowest_plasma_frequency_eV": 1.26, "highest_plasma_frequency_eV": 1.44, "resistivity_times_mean_free_path_along_best_axis_1e-16_ohm_m2": 37.7, "resistivity_times_mean_free_path_along_worst_axis_1e-16_ohm_m2": 47.8, "spin_polarisation_of_current_percent": -100}, "structure": {"cell": {"a": 5.785, "b": 5.818, "c": 9.995, "beta": 124.99}, "sites": [["Sr", "4e", 0.2585, 0.0339, 0.7508], ["Y", "2a", 0, 0, 0], ["Pt", "2d", 0.5, 0, 0.5], ["O", "4e", 0.1941, 0.0161, 0.2644], ["O", "4e", 0.2666, 0.7023, 0.0371], ["O", "4e", 0.3392, 0.2284, 0.0381]], "relaxed_in": "r²SCAN", "starting_structure": "a calculated one from the Alexandria database"}, "ground_state": {"method": "r²SCAN", "program": "dft", "energy_above_hull_meV_per_atom": 0, "magnetic_order": "ferromagnetic"}, "notes_on_the_results": {"notes": ["The plasma frequency is 1.44 eV along b, 1.34 at 4° from a and 1.26 at 4° from the normal to the ab plane, with a root mean square of 1.35.", "The resistivity times λ is 37.7 × 10⁻¹⁶ Ω m² along b, 42.9 at 3° from a and 47.8 at 3° from the normal to the ab plane, with a harmonic mean of 42.4.", "The mean plasma frequency is 0.03 eV for the majority spin and 1.35 eV for the minority spin, which add in squares. In these sums the two spins have 0.00 and 0.44 states per eV and atom. With one relaxation time, the current's spin polarisation is 100%, in favour of the minority spin.", "The remaining notes are on the crystal's structure and ground state.", "The moments vanish in a run with spin–orbit coupling, so the magnetic order that is given may exist only without it."]}, "run_times": {"this_property": ["r²SCAN single point with band energies, 5 runs (20 atoms, 480 k-points, spin-polarised): from 72 s to 2.1 min (both of those: bands at 320 k-points) on 16 vCPUs (AMD EPYC), summing to 7.2 min.", "BoltzTraP2, band interpolation and Boltzmann transport, 3 runs (20 atoms, 10 bands): from 4 s (84 irreducible k-points) to 4 s (534 irreducible k-points) on 4 vCPUs (AMD EPYC), summing to 12 s.", "Together these used 1.9 vCPU-hours."]}}